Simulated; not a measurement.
{"film": "amorphous InGaZnO₄ of low density (4.75 g/cm³)", "defect": "an oxygen vacancy", "method": "Plane-wave PAW DFT in VASP 6.6.1, with the potentials In_d, Ga_d_GW, Zn, O and H, at 450 eV, in a periodic amorphous cell of about 72 metal atoms, made self-consistent at the one k-point (¼, ¼, ¼). Each run begins with a rough one in PBEsol, which in a charged cell gives a BRMIX warning, as it starts from neutral atoms. Every run is a single point at a structure that r²SCAN relaxed in our DFT code, in a cell that a learned potential had quenched. A defect's structure is a minimum from a search about one site. It needn't be the lowest there, nor its charge the stable one. The cell has one defect for about 100 O, and a uniform background cancels any charge. Its O are matched to the perfect film's by the least movement, which also names any vacant site, and a distance from the defect is from the nearest of that site and its H. r²SCAN and LAK are meta-GGAs, and HSE06 is a screened hybrid. A hyperfine coupling, as ESR or ENDOR sees it, is between the cell's one unpaired electron and a nucleus, with the atoms at rest, scalar relativity and no spin–orbit coupling. It has an isotropic (Fermi contact) part and a dipolar one, and its principal values include both. The core's polarisation is included for O, and left out for the metals. The nuclear g-factors are 5.586 for ¹H, −0.758 for ¹⁷O, 1.231 for ¹¹⁵In, 1.344 for ⁶⁹Ga and 0.350 for ⁶⁷Zn, from PySCF's table. An atom's spin is that within its own sphere, so the atoms' spins add up to less than one, and H's small sphere holds only about 37% of a neutral H atom's. The spread is the share of the atoms over which the spin lies, by the participation ratio of their spins' sizes. The pattern's standard deviation is that in field of all the ESR lines together, resolved splittings included, from the couplings of all the cell's In, Ga and H, taken as those isotopes, over all directions, at a g of 2 and in a much greater field. It isn't one line's width, and where one nucleus gives most of it, ESR may see separate lines. In, Ga and Zn count as bonded to O within 2.65, 2.35 and 2.5 Å, and to H within 2.45, 2.2 and 2.25, and H to O within 1.3.", "film's_making": "The film is modelled by 8 cubic, periodic and stoichiometric cells of 168 atoms, with no surface and no hydrogen of their own. A learned potential cooled each from a melt, at 10 K/ps from 1,900 to 700 K, in a swollen box that it then released, which left it less dense, with wider voids. r²SCAN relaxed the cells to zero pressure, though a cube keeps a shear stress of about 1 GPa, and aged them: it put a vacancy (neutral, and +2) or a proton at each O, or a hydride beside each metal atom, relaxed, undid that and relaxed again, and kept any form that was over 0.04 eV lower with no O–O or metal–metal bond. A wider search can still find lower ones. A sputtered or ALD film isn't made so, and its structure may differ.", "known_errors": "Such a form is almost never the stable one, and many sites have none. Of about 2,100, 99% lay over the mean of the two neighbouring charges in HSE06, and a neutral H atom by 1.7 to 3.2 eV. In eight small radicals in r²SCAN, each element's largest principal values were on average within 3% of those of PySCF with all electrons. In another, whose spin lies in a p orbital of O, r²SCAN's isotropic part there was 50% too large, and HSE06's 4%. At a Zn with spin in its d shell, the core's term that is left out can exceed the isotropic coupling. In six defects' cells in r²SCAN, four k-points moved the largest isotropic coupling by at most 3%, though in three the gap closed, so a larger cell, which wasn't tried, might not hold the electron so. LAK's and HSE06's values are at r²SCAN's structure, and would differ at their own. No second code has repeated a film.", "lab_check": "Against the largest principal values at ten nuclei, of interstitial Zn in ZnSe, H in CaF₂, muonium in MgO and the radicals ZnH, GaO and InO, HSE06's median miss was 5%, with eight within 30%, which passes our bars of 15% and three quarters. r²SCAN's was 5%, and LAK's 6%. But the only Ga and In among them, in GaO and InO, were 46 and 68% too small in HSE06, 30 and 44% in r²SCAN, and 10 and 12% in LAK. We found no measured coupling of a vacancy, or in a film.", "series": "Hyperfine couplings: oxygen vacancies in amorphous InGaZnO₄ of low density (4.75 g/cm³)", "cell": {"name": "cell 8, site 114", "atoms_with_no_defect": "In24 Ga24 Zn24 O96", "side_Å": 13.98, "film's_density_g/cm³": 4.75}, "charge": "+1", "metals_about_the_vacant_site_in_the_perfect_film": "InGa2", "atoms_within_4_Å_of_the_defect_or_described_below,_by_their_numbers_in_this_cell,_xyz_in_Å": "the vacant site: 0.00 0.00 0.00; In 8: 1.52 -0.73 -0.39; Ga 27: -0.08 1.64 0.84; O 110: -0.44 -1.59 -1.07; O 96: -0.85 -0.92 1.77; Ga 45: -1.65 -1.53 0.26; O 93: -1.85 1.72 0.46; O 163: 2.86 0.87 -0.21; O 152: 1.97 -1.84 1.34; O 109: 0.16 1.68 2.62; Ga 46: 0.46 -2.02 2.41; O 162: 0.90 3.16 0.21; O 80: -3.29 -0.65 0.20; O 103: 1.99 -2.07 -1.93; Ga 39: 0.28 -2.54 -2.58; Zn 71: -3.26 0.87 1.67; Ga 44: 2.66 2.68 0.33; Zn 58: -0.13 0.28 3.86; In 0: 4.94 1.07 -0.24; In 10: -2.45 3.62 -0.12", "about_this_form": ["A wider search in r²SCAN has since found a lower form at this site and charge."], "electrons": "one more than O²⁻, OH⁻, H⁻ and H₂ need", "spin's_spread": {"r²SCAN": 0.053, "LAK": 0.054, "HSE06": 0.046}, "atom_with_the_most_spin_in_its_sphere": {"r²SCAN": "Ga 27", "LAK": "Ga 27", "HSE06": "Ga 27"}, "nuclei,_which_are_any_H_and_the_atoms_with_the_most_spin_or_contact_density": [{"nucleus": "⁶⁹Ga of atom 27", "neighbours": "O at 1.80, 1.81 and 1.91 Å; nearest metal Ga at 2.97 Å", "from_the_defect_Å": 1.84, "in_the_perfect_film": "O at 1.81, 1.81, 1.89 and 1.89 Å; nearest metal Ga at 3.05 Å", "moved_from_there_Å": 0.13, "spin_in_s,_p_and_d": {"r²SCAN": "0.062 0.079 0.010", "LAK": "0.063 0.078 0.009", "HSE06": "0.064 0.083 0.012"}, "isotropic_coupling_MHz": {"r²SCAN": 1186, "LAK": 1201, "HSE06": 1204}, "principal_values_MHz": {"r²SCAN": [1131, 1134, 1294], "LAK": [1142, 1144, 1316], "HSE06": [1147, 1149, 1317]}}, {"nucleus": "¹¹⁵In of atom 8", "neighbours": "O at 2.09, 2.09, 2.10 and 2.24 Å; nearest metal Ga at 3.09 Å", "from_the_defect_Å": 1.73, "in_the_perfect_film": "O at 2.02, 2.02, 2.08 and 2.09 Å; nearest metal Ga at 3.28 Å", "moved_from_there_Å": 0.39, "spin_in_s,_p_and_d": {"r²SCAN": "0.055 0.042 0.010", "LAK": "0.055 0.045 0.008", "HSE06": "0.065 0.044 0.011"}, "isotropic_coupling_MHz": {"r²SCAN": 1666, "LAK": 1557, "HSE06": 1819}, "principal_values_MHz": {"r²SCAN": [1616, 1620, 1761], "LAK": [1505, 1508, 1659], "HSE06": [1765, 1768, 1925]}}, {"nucleus": "¹⁷O of atom 163", "neighbours_(and_how_many_O_each_metal_has)": "Ga at 1.90 Å (4 O), In at 2.08 Å (5 O), In at 2.09 Å (4 O)", "from_the_defect_Å": 3.0, "in_the_perfect_film": "Ga at 1.90 Å (4 O), In at 2.02 Å (4 O), In at 2.07 Å (5 O)", "moved_from_there_Å": 0.08, "spin_in_s,_p_and_d": {"r²SCAN": "0.010 0.048 0.000", "LAK": "0.010 0.051 0.000", "HSE06": "0.011 0.047 0.000"}, "isotropic_coupling_MHz": {"r²SCAN": -91, "LAK": -91, "HSE06": -97}, "principal_values_MHz": {"r²SCAN": [-81, -81, -109], "LAK": [-82, -82, -109], "HSE06": [-87, -87, -116]}}, {"nucleus": "¹⁷O of atom 110", "neighbours_(and_how_many_O_each_metal_has)": "Ga at 1.80 Å (4 O), Ga at 1.92 Å (4 O), In at 2.24 Å (4 O)", "from_the_defect_Å": 1.96, "in_the_perfect_film": "Ga at 1.82 Å (4 O), Ga at 1.85 Å (4 O), In at 2.23 Å (5 O)", "moved_from_there_Å": 1.17, "spin_in_s,_p_and_d": {"r²SCAN": "0.006 0.040 0.000", "LAK": "0.006 0.043 0.000", "HSE06": "0.006 0.041 0.000"}, "isotropic_coupling_MHz": {"r²SCAN": -51.6, "LAK": -53.4, "HSE06": -53.9}, "principal_values_MHz": {"r²SCAN": [-43.4, -43.8, -67.7], "LAK": [-45.1, -45.9, -69.2], "HSE06": [-45.4, -45.6, -70.8]}}, {"nucleus": "¹¹⁵In of atom 0", "neighbours": "O at 2.07, 2.08, 2.12, 2.17 and 2.22 Å; nearest metal Ga at 2.84 Å", "from_the_defect_Å": 5.06, "in_the_perfect_film": "O at 2.03, 2.07, 2.10, 2.19 and 2.21 Å; nearest metal Ga at 2.85 Å", "moved_from_there_Å": 0.1, "spin_in_s,_p_and_d": {"r²SCAN": "0.010 0.005 0.001", "LAK": "0.010 0.006 0.001", "HSE06": "0.010 0.006 0.001"}, "isotropic_coupling_MHz": {"r²SCAN": 298, "LAK": 260, "HSE06": 273}, "principal_values_MHz": {"r²SCAN": [291, 291, 310], "LAK": [253, 254, 273], "HSE06": [267, 267, 287]}}, {"nucleus": "¹¹⁵In of atom 10", "neighbours": "O at 2.05, 2.07, 2.09 and 2.10 Å; nearest metal Ga at 3.17 Å", "from_the_defect_Å": 4.37, "in_the_perfect_film": "O at 2.01, 2.05, 2.07 and 2.10 Å; nearest metal Ga at 3.15 Å", "moved_from_there_Å": 0.21, "spin_in_s,_p_and_d": {"r²SCAN": "0.002 0.001 0.000", "LAK": "0.002 0.001 0.000", "HSE06": "0.002 0.002 0.000"}, "isotropic_coupling_MHz": {"r²SCAN": 72.8, "LAK": 59.3, "HSE06": 61.4}, "principal_values_MHz": {"r²SCAN": [70.7, 70.8, 77.0], "LAK": [57.2, 57.3, 63.6], "HSE06": [59.2, 59.3, 65.6]}}], "ESR_pattern's_standard_deviation_mT": {"whole": {"r²SCAN": 180.4, "LAK": 169.3, "HSE06": 195.2}, "without_the_nucleus_that_adds_most": {"r²SCAN": 57.5, "LAK": 55.6, "HSE06": 56.4}}, "run_times": ["r²SCAN single point with spin, and hyperfine couplings, in VASP (167 atoms): 1,448 s on 16 vCPUs (Intel Xeon).", "LAK single point with spin, and hyperfine couplings, in VASP (167 atoms): 2,246 s on 16 vCPUs (AMD EPYC).", "HSE06 single point with spin, and hyperfine couplings, in VASP (167 atoms): 6,175 s on 32 vCPUs (Intel Xeon)."]}